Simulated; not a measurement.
{"formula": "ZrCoAl2", "space_group": "Pnma", "property": "relaxed structure and formation energy", "method": {"name": "r²SCAN", "program": "dft", "known_error": "On alloys and other crystals with few anions or none in our tests, it missed measured formation enthalpies by 0.05 eV per atom and volumes by 1.5% on average. Its competing phases and elements may have used any of our builds. Put on one zero, their energies agreed within 0.13 meV per atom in nine of ten, but about one magnetic run in fifty ended in another state."}, "notes": ["A learned potential took the relaxation's first steps, and DFT finished it. No distortion of lower symmetry was looked for, except any that an order of spins or orbitals brings, so the crystal may be unstable against one.", "The hull is built from a list of measured and predicted phases of these elements, in the same method. Most of those were relaxed by a learned potential and then loosely by DFT, which in a few left the potential's cell as it was.", "In our tests the cohesive energies of 22 transition metals missed by 0.4 eV per atom on average, and a compound carries its elements' errors in proportion.", "The states at the Fermi level are averaged over about 0.1 eV.", "A label such as Zr1 counts that element's sites, in the structure's order.", "The formation energy is relative to ω-Zr (lower in r²SCAN than its usual form), ferromagnetic fcc Co (lower in r²SCAN than its usual form) and fcc Al.", "r²SCAN puts the magnetic metals Cr, Fe and Co too low in energy beside many of their compounds, so one that has been made can seem unstable, most of all where that element is among its competing phases. In our tests, the formation energies of CoSb, Co₂P, Zr₂Co, HfCo₂, FeGe, FeSi and Cr₃Si lay about 0.1 to 0.2 eV per atom above measured ones, but those of Pt's alloys with Cr or Fe (CrPt₃, FePt, FePt₃ and Fe₃Pt) lay about as far below."], "structure": {"cell": {"a": 14.649, "b": 6.631, "c": 5.132}, "sites": [["Zr", "4c", 0.1064, 0.25, 0.2388], ["Zr", "4c", 0.3584, 0.25, 0.9545], ["Co", "4c", 0.1784, 0.25, 0.7098], ["Co", "4c", 0.4287, 0.25, 0.4923], ["Al", "8d", 0.0374, 0.0525, 0.7492], ["Al", "8d", 0.2122, 0.553, 0.9522]], "relaxed_in": "r²SCAN", "before_relaxation": {"source": "a calculated one from the Alexandria database", "space_group": "Pnma", "cell": {"a": 14.706, "b": 6.674, "c": 5.166}, "sites": [["Zr", "4c", 0.1068, 0.25, 0.2377], ["Zr", "4c", 0.3583, 0.25, 0.9551], ["Co", "4c", 0.1781, 0.25, 0.7129], ["Co", "4c", 0.429, 0.25, 0.4907], ["Al", "8d", 0.0369, 0.0519, 0.7464], ["Al", "8d", 0.2128, 0.5527, 0.9539]]}}, "values": {"formation_energy_eV_per_atom": -0.524, "energy_above_hull_meV_per_atom": 40, "cohesive_energy_eV_per_atom": 4.92, "band_gap_eV": 0.0, "states_at_fermi_level_per_eV_per_atom": 0.53, "unenhanced_sommerfeld_coefficient_mJ_per_K2_per_mol_of_atoms": 1.24, "density_g_per_cm3": 5.44, "volume_Å3_per_atom": 15.58, "magnetic_order": "none", "dimensions_of_bonding": 3, "is_polar": false, "nearest_neighbours_Å": {"Co–Al": 2.41, "Zr–Co": 2.59}, "neighbours": {"Zr1": "3 Co (1 at 2.64, 1 at 2.86 and 1 at 2.91 Å), 10 Al at 2.91 to 3.16 Å and 2 Zr at 3.53 Å", "Zr2": "3 Co (1 at 2.59, 1 at 2.92 and 1 at 2.95 Å), 10 Al at 2.94 to 3.11 Å and 2 Zr at 3.53 Å", "Co1": "6 Al (2 at 2.41 and 4 at 2.45 Å) and 3 Zr (1 at 2.64, 1 at 2.91 and 1 at 2.92 Å)", "Co2": "6 Al (2 at 2.41 and 4 at 2.45 Å) and 3 Zr (1 at 2.59, 1 at 2.86 and 1 at 2.95 Å)", "Al1": "3 Co (1 at 2.41 and 2 at 2.45 Å), 4 Al at 2.62 to 2.88 Å and 5 Zr at 2.91 to 3.11 Å", "Al2": "3 Co (1 at 2.41 and 2 at 2.45 Å), 4 Al (1 at 2.61, 1 at 2.85 and 2 at 2.88 Å) and 5 Zr at 2.93 to 3.16 Å"}, "shortest_distances_of_other_pairs_Å": {"Co–Co": 3.83}, "lowest_mixture_of_other_formulas": [{"formula": "ZrAl2", "space_group": "P6_3/mmc", "share_of_atoms": 0.5, "formation_energy_eV_per_atom": -0.607, "structure_is_from": "the Materials Project"}, {"formula": "Co2ZrAl", "space_group": "Fm-3m", "share_of_atoms": 0.333, "formation_energy_eV_per_atom": -0.513, "structure_is_from": "the Materials Project"}, {"formula": "CoAl", "space_group": "Pm-3m", "share_of_atoms": 0.167, "formation_energy_eV_per_atom": -0.537, "structure_is_from": "the Materials Project"}], "energy_above_that_mixture_meV_per_atom": 40}, "notes_on_the_results": {"notes": ["Another structure of this formula, one from Alexandria in space group Cmcm, lies 17 meV per atom below the crystal. That structure has a formation energy of −0.541 eV per atom and 15.6 Å³ per atom, and is listed with 8 atoms in its primitive cell. On its own mesh of k-points, that structure's gap is zero in r²SCAN.", "No lower state came from starting with parallel or opposed spins."]}, "run_times": {"relaxation_and_ground_state": ["The learned potential PET-OMat, first guess at the structure, which DFT may not use (32 atoms): 7 s on 4 vCPUs (AMD EPYC).", "r²SCAN single point (32 atoms, 24 k-points, spin-polarised): 93 s on 4 vCPUs (Intel Xeon).", "r²SCAN single point, 11 runs: from 19 s (32 atoms, 100 k-points, light settings) to 1.9 min (64 atoms, 48 k-points, spin-polarised, light settings) on 16 vCPUs (Intel Xeon), summing to 11 min.", "r²SCAN relaxation (32 atoms, 80 k-points, 6 steps): 38 s on 16 vCPUs (Intel Xeon).", "r²SCAN single point with band energies (32 atoms, 100 k-points, bands at 114 k-points): 1.8 min on 16 vCPUs (Intel Xeon).", "Together these used 3.8 vCPU-hours."]}}